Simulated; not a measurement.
{"formula": "MgFeCrO4", "space_group": "Imma", "property": "refractive index and optical absorption", "method": {"name": "r²SCAN+U by independent particles, moved to HSE06's gap, without excitons, local fields, phonons or spin–orbit coupling", "program": "dft", "known_error": "We have no test on magnets, and in our tests on 54 other crystals with direct gaps over 1.2 eV, it missed the refractive index measured below the gap by 3% on average."}, "notes": ["In a magnet one shift for all transitions is crude, and those within an ion's own shell, which colour many such crystals, are missing.", "The onsets share the error of HSE06's gap. In our tests on 44 magnetic insulators of 3d metals, HSE06 missed the measured gap, mostly an edge of absorption, by 0.7 eV on average, and was usually too wide.", "Coordinates of k are in the reciprocal axes of the conventional cell.", "The remaining notes are on the crystal's structure and ground state.", "In our tests on oxides, the gap in r²SCAN with a U missed measured ones by 0.5 eV on average, and was about as often too wide as too narrow.", "r²SCAN+U can choose the wrong magnetic order, or give one to a crystal that really has none."], "structure": {"cell": {"a": 5.944, "b": 5.956, "c": 8.386}, "sites": [["Mg", "4e", 0, 0.25, 0.6267], ["Fe", "4c", 0.25, 0.25, 0.25], ["Cr", "4a", 0, 0, 0], ["O", "8h", 0, 0.0192, 0.2378], ["O", "8i", 0.2257, 0.25, 0.0076]], "relaxed_in": "r²SCAN+U (U = 2.5 eV on Fe and 1 eV on Cr)", "starting_structure": "a calculated one from the Materials Project"}, "values": {"refractive_index_at_long_wavelengths": 2.03, "electronic_permittivity": 4.12, "refractive_index_at_589_nm": 2.1, "refractive_index_at_589_nm_by_polarisation": {"along a": 2.1, "along b": 2.08, "along c": 2.11}, "birefringence_at_long_wavelengths": 0.016, "birefringence_at_589_nm": 0.026, "abbe_number": null, "onset_of_direct_absorption_at_1_per_μm_eV": 3.06, "onset_above_band_gap_eV": 0.32, "onset_of_direct_absorption_at_10_per_μm_eV": 3.71, "direct_absorption_at_589_nm_per_μm": 0, "efficiency_of_an_ideal_solar_cell_0.5_μm_thick_by_direct_absorption_percent": 4.9}, "ground_state": {"method": "r²SCAN+U", "program": "dft", "energy_above_hull_meV_per_atom": 21, "magnetic_order": "ferrimagnetic"}, "notes_on_the_results": {"notes": ["Every transition is moved up by 1.10 eV, which makes the least direct gap 2.74 eV, as in HSE06. That is also its band gap.", "The transition across r²SCAN+U's least direct gap, at the zone-boundary point k = (0, 0, 1), is weak: its Kane energy 2|p|²/m is 0.10 eV, as a mean over polarisations (0.29 along a, 0.00 along b and 0.00 along c). No transition at that point up to 3.0 eV higher has a mean Kane energy of 1 eV.", "Direct absorption that is under 1 per μm, but can still matter in a thick piece, begins at the least direct gap of 2.74 eV.", "Some polarisation reaches 1 per μm at 2.78 eV, and at 3.19 eV all of them do, a spread of 0.41 eV. By axis, it is first reached at 2.78 eV along a, 3.19 eV along b and 3.10 eV along c.", "Up to 10 eV, the mean ε₂, smoothed, has peaks of 1.1 at 3.8 eV, 2.2 at 5.2 eV, 5.7 at 7.0 eV and 5.5 at 7.6 eV.", "The mean index rises by 0.0622 from 656 to 486 nm, for an Abbe number of 17.7, which doesn't count, since the crystal absorbs at or near those wavelengths.", "Sunlight (AM1.5G) offers 3.7 mA/cm² above the band gap of 2.74 eV, of which a film 500 nm thick on a mirror, with no reflection at its front, absorbs 2.2. With only the radiative loss of a perfect absorber with that gap, a film's efficiency would be 4.9%."]}, "run_times": {"this_property": ["HSE06 single point with band energies (14 atoms, 48 k-points, bands at 3 k-points, spin-polarised): 38 s on 16 vCPUs (Intel Xeon).", "r²SCAN+U single point with independent-particle optics, 2 runs (14 atoms, 300 k-points, spin-polarised): 27 s (1 k-point for the optics, 40 empty bands) and 5.0 min (56 empty bands) on 16 vCPUs (AMD EPYC).", "Together these used 97 vCPU-minutes."]}}